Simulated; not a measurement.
{"fragment": "CH2CHCH", "formula": "C3H4", "face": "CoAl(110)", "about": "Part of a network of reactions for the thermal atomic layer deposition of CoAl on itself. The slab was cut from the crystal at rev-vdW-DF2's lattice (a = 2.839 Å), and is 6.2 Å thick, with its lowest 50% of atoms held and Al and Co outermost. It's the face that NiAl and RhAl have lowest in rev-vdW-DF2, and its surface energy is 5% above that of CoAl's own lowest, (210), at the middle of the film's range of chemical potentials. In rev-vdW-DF2's tests of this slab with Cl, CO and an adatom, a finer k-mesh than the energies' moved an energy of adsorption by up to 0.02 eV (0.8%), a wider cell (where the site was the same) by 0.006 eV (0.3%), and more held layers by 0.04 eV (1.9%), where the percentages are of those energies' mean size. The clean slab has no moment in rev-vdW-DF2, but r²SCAN+rVV10 has a magnetic state that is 41 meV an atom lower, which isn't used.", "method": "Plane-wave PAW DFT. rev-vdW-DF2 made the structures and vibrations, from starts that learned potentials proposed, and r²SCAN+rVV10, optB88-vdW and RPBE are single points on those structures. optB88-vdW is close kin to rev-vdW-DF2, so their agreement shows little, and RPBE has no dispersion, so it binds large fragments too weakly. A star marks what is adsorbed. Each fragment is alone in its cell on a clean face, where a film that grows is crowded and rough. Energies are electronic, with no zero-point energy unless they say so. The slab is Al32Co32, with its lowest 32 atoms held, in a cell of 0.91 nm² by 22.5 Å, with a dipole correction. Its k-mesh is 2×2 shifted for structures and 3×3 shifted for energies, which are extrapolated from a Gaussian smearing of 0.2 eV. Each energy had a search for lower electronic states. rev-vdW-DF2's also tested for a magnet, and the other methods have spin only where it found one. Free molecules and solids were relaxed in rev-vdW-DF2 too, in cells and meshes of their own, and each method has one cutoff for them and the slab. Atoms count as bonded within 1.22 times the sum of their covalent radii plus 0.1 Å, and hollows of different stacking aren't told apart. Wavenumbers are with the slab held still, so by the reduced mass the stretch of a bond to one of its atoms is too low, by up to about half where that atom is much the lighter.", "search": "The learned potential PET-MAD relaxed 112 starts, which were made by docking it at random sites. It then tried 64 changes to the lowest. Another learned potential relaxed 144 more starts. DFT relaxed 5 of the proposed structures.", "known_errors": ["Against 9 binding energies of H, O and small molecules on Ru, Rh and Ir, derived from measurements, the mean absolute error was 0.33 eV (29% of the mean size) in rev-vdW-DF2, 0.49 (43%) in r²SCAN+rVV10, 0.33 (29%) in optB88-vdW and 0.29 (25%) in RPBE. In rev-vdW-DF2, all of them were too strong. RPBE's error is mostly that of NH₃ and two alkanes, which it binds too weakly or not at all. In rev-vdW-DF2, 7 differences between them of over 0.2 eV (0.61 on average) were 25% off, and 100% had the right sign. So rev-vdW-DF2 missed our pass mark (0.2 eV and 25%, with differences under 50% off and 85% right in sign). Trends between faces are barely tested. No measured case had a halogen, a precursor or a large ligand, or was on Mo or a compound.", "A random 75 early fragments were searched again, about three times as hard and from another seed. In rev-vdW-DF2 that found a state over 0.1 eV lower (3% of a mean formation energy) in 6 of them, by at most 0.8 eV. The larger ones among them had had about 50 to 65 starts on PET-MAD, where later ones have 112."], "first_starts_that_became_something_else_on_PET-MAD": {"cyclo[CH2CHCH]*": 2, "CH2CCH* + H*": 1}, "formation_energy_eV": {"reaction": "3 CH4(g) → CH2CHCH* + 4 H2(g)", "rev-vdW-DF2": 2.59, "r²SCAN+rVV10": 2.79, "optB88-vdW": 2.7, "RPBE": 3.7, "range": "1.11 eV, 38% of their mean size (0.20 eV without RPBE)", "signs": "agree"}, "in_rev-vdW-DF2": {"bonded": "C to 1 Al and 2 Co; C to 1 Co (×2)", "bonds_to_the_slab_Å": {"C1–Co(s)": [1.89, 2.16], "C1–Al(s)": [2.21], "C3–Co(s)": [1.99], "C5–Co(s)": [2.12]}, "own_bonds_Å": {"C1–H2": 1.12, "C1–C3": 1.46, "C3–H4": 1.1, "C3–C5": 1.43, "C5–H6": 1.1, "C5–H7": 1.09}, "bader_charge_e": -0.87, "bader_charges_e": {"C1": -0.61, "H2": -0.01, "C3": -0.15, "H4": 0.02, "C5": -0.17, "H6": 0.03, "H7": 0.03}, "work_function_eV": {"clean": 5.0, "with_it": 4.52}, "d_band_centre_of_the_bonded_atoms_when_clean_eV": -0.72, "largest_move_of_a_slab_atom_Å": 0.28, "wavenumbers_cm-1": "97 187 233 315 383 523 567 731 773 861 914 945 1093 1140 1178 1311 1425 2713 2954 2988 3070", "poses_and_their_eV_above_it_on_the_structures_mesh": [["C to 1 Al and 2 Co; C to 1 Co (×2)", 0.0], ["C to 1 Al and 2 Co; H to 1 Co; C to 1 Co; C to 1 Al and 1 Co", 0.05], ["C to 1 Al and 2 Co; C to 1 Co (×2)", 0.09], ["C to 1 Al and 2 Co; C to 2 Al and 1 Co (×2)", 0.22]], "structure_Å": "C1 0.00 0.00 1.37; H2 0.77 -0.59 1.94; C3 -0.12 1.35 1.91; H4 -1.09 1.76 2.23; C5 1.09 2.10 2.08; H6 1.98 1.56 2.40; H7 1.03 3.12 2.45; Al(s) 1.50 -0.72 -0.08; Co(s) 0.59 1.63 0.07; Co(s) -1.03 -0.58 -0.11"}, "run_times": ["a search for a fragment's poses with the learned potential PET-MAD (71 atoms): 375 s on 16 vCPUs (AMD EPYC).", "relaxations with a learned potential, and not DFT (71 atoms): 13 s on one shared H100.", "rev-vdW-DF2 relaxation of a slab, 6 runs (64 to 71 atoms): 17 to 96 s each on 16 vCPUs (AMD EPYC).", "rev-vdW-DF2 single point on a slab, with a search for lower electronic states, 4 runs (64 to 71 atoms): 11 to 1,020 s each on 16 vCPUs (AMD EPYC).", "r²SCAN+rVV10 single point on a slab, with a search for lower electronic states, 2 runs (64 to 71 atoms): 62 to 128 s each on 16 vCPUs (AMD EPYC).", "optB88-vdW single point on a slab, with a search for lower electronic states, 2 runs (64 to 71 atoms): 23 to 45 s each on 16 vCPUs (AMD EPYC).", "RPBE single point on a slab, with a search for lower electronic states, 2 runs (64 to 71 atoms): 15 to 33 s each on 16 vCPUs (AMD EPYC).", "rev-vdW-DF2 force constants of an adsorbate by finite differences in the DFT code, 2 runs (71 atoms): 252 to 323 s each on 16 vCPUs (AMD EPYC)."]}